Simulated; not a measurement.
{"formula": "FePt2Be", "space_group": "P4/mmm", "property": "relaxed structure and formation energy", "method": {"name": "r²SCAN", "program": "our DFT code", "known_error": "On magnetic metals in our tests, it missed measured formation enthalpies by 0.08 eV per atom and volumes by 2% on average. Its competing phases and elements may have used any of our builds. Put on one zero, their energies agreed within 0.13 meV per atom in nine of ten, but about one magnetic run in fifty ended in another state."}, "notes": ["A learned potential took the relaxation's first steps, and DFT finished it. No distortion of lower symmetry was looked for, except any that an order of spins or orbitals brings, so the crystal may be unstable against one.", "The values with spin–orbit coupling rest on a further run, with no atom moved and the spins started along c. All the others leave it out. In our tests on six compounds, our DFT code and VASP differed by 0.01 eV per atom on average in the coupling's effect on the formation energy.", "The hull is built from a list of measured and predicted phases of these elements, in the same method. Most of those were relaxed by a learned potential and then loosely by DFT, which in a few left the potential's cell as it was.", "In our tests the cohesive energies of 22 transition metals missed by 0.4 eV per atom on average, and a compound carries its elements' errors in proportion.", "The states at the Fermi level are averaged over about 0.1 eV.", "The formation energy is relative to ferromagnetic bcc Fe, fcc Pt and hcp Be.", "Our list of phases has no other structure of this formula, so none was compared.", "r²SCAN puts the magnetic metals Cr, Fe and Co too low in energy beside many of their compounds, so one that has been made can seem unstable, most of all where that element is among its competing phases. In our tests, the formation energies of CoSb, Co₂P, Zr₂Co, HfCo₂, FeGe, FeSi and Cr₃Si lay about 0.1 to 0.2 eV per atom above measured ones, but those of Pt's alloys with Cr or Fe (CrPt₃, FePt, FePt₃ and Fe₃Pt) lay about as far below.", "r²SCAN can give a metal moments that are too large, or that the real one lacks, and can choose the wrong order."], "values": {"formation_energy_eV_per_atom": -0.574, "energy_above_hull_meV_per_atom": 0, "cohesive_energy_eV_per_atom": 5.53, "band_gap_eV": 0.0, "states_at_fermi_level_per_eV_per_atom": 0.34, "unenhanced_sommerfeld_coefficient_mJ_per_K2_per_mol_of_atoms": 0.8, "density_g_per_cm3": 14.96, "volume_Å3_per_atom": 12.63, "magnetic_order": "ferromagnetic", "kind_of_order_is_decided_in_this_method": true, "net_moment_μB_per_formula_unit": 3.61, "formation_energy_with_spin_orbit_eV_per_atom": -0.556, "band_gap_with_spin_orbit_eV": 0.0, "states_at_fermi_level_with_spin_orbit_per_eV_per_atom": 0.34, "dimensions_of_bonding": 3, "is_polar": false, "nearest_neighbours_Å": {"Pt–Be": 2.43, "Fe–Pt": 2.7}, "neighbours": {"Fe": "8 Pt at 2.70 Å and 4 Fe at 2.75 Å [cuboctahedron]", "Pt": "4 Be at 2.43 Å, 4 Fe at 2.70 Å and 5 Pt (4 at 2.75 and 1 at 2.93 Å)", "Be": "8 Pt at 2.43 Å and 4 Be at 2.75 Å"}, "shortest_distances_of_other_pairs_Å": {"Fe–Be": 3.34}, "lowest_mixture_of_other_formulas": [{"formula": "FePt3Be2", "space_group": "P4/mmm", "share_of_atoms": 0.75, "formation_energy_eV_per_atom": -0.649, "structure_is_from": "Alexandria"}, {"formula": "FePt", "space_group": "P4/mmm", "share_of_atoms": 0.25, "formation_energy_eV_per_atom": -0.341, "structure_is_from": "the Materials Project"}], "energy_above_that_mixture_meV_per_atom": -2}, "structure": {"cell": {"a": 2.749, "c": 6.684}, "sites": [["Fe", "1a", 0, 0, 0], ["Pt", "2h", 0.5, 0.5, 0.2806], ["Be", "1b", 0, 0, 0.5]], "relaxed_in": "r²SCAN", "before_relaxation": {"source": "a calculated one, made by putting other elements into a structure from the Materials Project or the Crystallography Open Database and relaxing it with the learned potential PET-OMat", "space_group": "P4/mmm", "cell": {"a": 2.772, "c": 6.651}, "sites": [["Fe", "1a", 0, 0, 0], ["Pt", "2h", 0.5, 0.5, 0.2788], ["Be", "1b", 0, 0, 0.5]]}}, "notes_on_the_results": {"notes": ["The relaxed crystal is itself among the listed phases, one from Alexandria."]}, "run_times": {"relaxation_and_ground_state": ["Our DFT code, r²SCAN single point, 12 runs: from 4 s (4 atoms, 800 k-points, spin-polarised, light settings) to 19 s (16 atoms, 162 k-points, spin-polarised, light settings) on 4 vCPUs, summing to 1.9 min.", "Our DFT code, r²SCAN single point, 4 runs (spin-polarised): from 5 s (16 atoms, 192 k-points, light settings) to 36 s (16 atoms, 1,156 k-points) on 16 vCPUs, summing to 67 s.", "Our DFT code, r²SCAN relaxation, 3 runs (4 atoms, spin-polarised): from 15 s (726 k-points, 6 steps) to 1.8 min (4,046 k-points, 5 steps) on 4 vCPUs, summing to 3.4 min.", "Our DFT code, r²SCAN relaxation, 4 runs (spin-polarised): from 11 s (8 atoms, 392 k-points, 5 steps) to 67 s (16 atoms, 1,156 k-points, 4 steps) on 16 vCPUs (Intel Xeon), summing to 2.4 min.", "Our DFT code, r²SCAN single point with band energies (4 atoms, 4,624 k-points, bands at 378 k-points, spin-polarised): 20 s on 4 vCPUs (AMD EPYC 9R45).", "Our DFT code, r²SCAN single point with density of states (4 atoms, 3,969 k-points, spin-polarised): 20 s on 4 vCPUs (Intel Xeon 6975P-C).", "Our DFT code, r²SCAN+SOC single point with density of states (4 atoms, 3,969 k-points): 63 s on 4 vCPUs (Intel Xeon Platinum 8488C).", "Together these used 84 vCPU-minutes."]}}